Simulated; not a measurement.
{"formula": "VRuRh", "space_group": "P3m1", "property": "electric field gradients and quadrupole couplings", "method": {"name": "r²SCAN", "program": "dft", "known_error": "In our tests on 74 crystals, none a known magnet or with a U, 83 quadrupole couplings lay typically 10% from the measured ones, but small ones can be far off, and in four salts with nearly degenerate d orbitals Fe's Mössbauer splittings were mostly 1.6 to 3 times too large."}, "notes": ["The gradients are for atoms at rest. Vzz is the tensor's principal value of largest size. A coupling is the size of eQVzz/h, for the isotope's tabulated quadrupole moment Q (Stone, IAEA, INDC(NDS)-0833, 2021). A site's number counts its element's sites in the structure's order.", "The gradients are those of the magnetic state, whose order, uneven filling of the orbitals or slight distortion can give a site a gradient or an asymmetry that the structure's symmetry forbids. Where it makes a site's atoms differ, the largest is given. An NQR line leaves out the hyperfine field of that order, which would split it."], "caution": "The crystal's structure or ground state is in some doubt; see the notes after the results.", "structure": {"cell": {"a": 4.205, "c": 5.276}, "sites": [["V", "1a", 0, 0, 0], ["V", "1b", "1/3", "2/3", 0.4672], ["Ru", "1a", 0, 0, 0.4877], ["Ru", "1c", "2/3", "1/3", 0.2285], ["Rh", "1b", "1/3", "2/3", 0.9681], ["Rh", "1c", "2/3", "1/3", 0.7299]], "relaxed_in": "r²SCAN", "starting_structure": "a calculated one from the Alexandria database"}, "values": {"sites": {"V1": {"Vzz_1e21_V_per_m2": 3.16, "asymmetry": 0.0, "Vzz_axis": "along c (towards a neighbouring Ru)", "isotope": "51V", "quadrupole_coupling_size_MHz": 3.98, "highest_NQR_line_MHz": 0.852}, "V2": {"Vzz_1e21_V_per_m2": 3.17, "asymmetry": 0.0, "Vzz_axis": "along c (towards a neighbouring Rh)", "isotope": "51V", "quadrupole_coupling_size_MHz": 3.98, "highest_NQR_line_MHz": 0.853}, "Ru1": {"Vzz_1e21_V_per_m2": 8.55, "asymmetry": 0.0, "isotope": "101Ru", "quadrupole_coupling_size_MHz": 95.1, "highest_NQR_line_MHz": 28.5}, "Ru2": {"Vzz_1e21_V_per_m2": 0.26, "asymmetry": 0.0, "isotope": "101Ru", "quadrupole_coupling_size_MHz": 2.84, "highest_NQR_line_MHz": 0.853}, "Rh1": {"Vzz_1e21_V_per_m2": 7.5, "asymmetry": 0.0}, "Rh2": {"Vzz_1e21_V_per_m2": 3.52, "asymmetry": 0.0}}}, "ground_state": {"method": "r²SCAN", "program": "dft", "energy_above_hull_meV_per_atom": 45, "magnetic_order": "ferromagnetic", "kind_of_order_is_decided_in_this_method": false}, "notes_on_the_results": {"notes": ["By Löwdin's projections, V1's d orbitals hold 3.81 electrons, and dxy + dx²−y² − (dxz + dyz)/2 − dz² is +0.14, with z along the axis of Vzz; V2's d orbitals hold 3.82 electrons, and dxy + dx²−y² − (dxz + dyz)/2 − dz² is +0.18, with z along the axis of Vzz. These counts move charge from anions to cations, so they compare only between sites with like neighbours, and to about 0.03 electron. A positive imbalance makes Vzz more positive, but uneven p orbitals, which aren't counted, often outweigh it.", "At Ru1, Ru2, Rh1 and Rh2, a coarser mesh of k-points may change the gradient by up to a quarter, or by 0.04 × 10²¹ V/m² where it is small.", "The remaining notes are on the crystal's structure and ground state.", "The magnetic order is undecided, since the lowest states are too close to rank with confidence. DFT often gives a metal weak moments that the real one lacks, so this one's may not be real."]}, "run_times": {"this_property": ["r²SCAN single point with electric field gradients, 2 runs (6 atoms, spin-polarised): 65 s (2,250 k-points) and 2.2 min (5,808 k-points) on 16 vCPUs (AMD EPYC).", "r²SCAN single point (6 atoms, 1,152 k-points, spin-polarised): 3.5 min on 4 vCPUs (Intel Xeon).", "Together these used 67 vCPU-minutes."]}}